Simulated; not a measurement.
{"formula": "Ti3SiC2", "space_group": "P6_3/mmc", "property": "sound speeds, the Debye temperature, and rough estimates of the thermal conductivity", "method": {"name": "Christoffel's equation for sound, starting from the crystal as relaxed in RPBE", "program": "dft", "run_in": "RPBE", "by_quantity": ["Debye temperature, longitudinal speed of sound, transverse speed of sound: RPBE, from the elastic constants"], "in_general": "The elastic constants, from strained cells in the ground state's own method, give the speeds and the Debye temperature. Cahill's model gives the conductivity of a glass, and Slack's formula a rough one for the crystal, with no scattering calculated and the anharmonicity guessed from Poisson's ratio. In our test on 51 measured crystals, with r²SCAN's elastic constants, Slack's was typically off by a factor of 2.6, either way. The ground state's own program gives the stresses. Our own scripts fit the elastic constants to them, and apply the published formulas."}, "structure": {"cell": {"a": 3.092, "c": 17.839}, "sites": [["Ti", "2a", 0, 0, 0], ["Ti", "4f", "1/3", "2/3", 0.1346], ["Si", "2b", 0, 0, 0.25], ["C", "4f", "1/3", "2/3", 0.5723]], "relaxed_in": "RPBE", "starting_structure": "a measured one from the Crystallography Open Database"}, "values": {"longitudinal_sound_speed_of_a_polycrystal_in_km/s": 8.96, "shear_sound_speed_of_a_polycrystal_in_km/s": 5.51, "Debye_mean_of_the_sound_speeds_in_km/s": 6.08, "highest_sound_speed_in_any_direction_in_km/s": 9.05, "lowest_sound_speed_in_any_direction_in_km/s": 5.31, "acoustic_impedance_of_a_polycrystal_in_MRayl": 39.4, "Debye_temperature_from_the_elastic_constants_in_K": 784, "least_lattice_thermal_conductivity_at_300_K_by_Cahill's_model_in_W/(m_K)": 1.48, "lattice_thermal_conductivity_at_300_K_by_Slack's_formula_in_W/(m_K)": null}, "notes_on_the_results": {"notes": ["Sound, from the elastic constants by the DFT code's RPBE: in a polycrystal 8.96 km/s lengthwise and 5.51 in shear, from a bulk modulus of 175 GPa, a shear modulus of 134 GPa and a density of 4.40 g/cm³. Its acoustic impedance is 39.4 MRayl.", "The three waves' speeds in km/s are 8.90, 5.68 and 5.47 along a; 8.74, 5.68 and 5.68 along c. Over all directions they range from 5.31 to 9.05.", "Debye temperature: 784 K, from a mean speed of 6.08 km/s, which is over the single crystal's directions and weights the slowest waves most.", "Cahill's model gives 1.48 W/(m K) at 300 K for the conductivity that its lattice would have as a glass, which is roughly the least that it could have.", "In RPBE it is a metal, whose electrons carry and scatter heat, so Slack's estimate is left out."]}, "run_times": {"this_calculation": ["RPBE relaxation in a fixed cell for the elastic constants, 4 runs (12 atoms, 1,936 k-points): from 13 s (4 steps) to 67 s (6 steps) on 16 vCPUs (AMD EPYC), summing to 2.2 min."]}}